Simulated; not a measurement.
{"formula": "CaLaPtGa", "space_group": "Amm2", "property": "Bader charges", "method": {"name": "r²SCAN, with Bader's analysis of the density", "program": "our DFT code", "known_error": "In our tests on over 100 crystals, our DFT code's and VASP's mean charges of an element differed by 0.01 e in the median, and by about 0.3 e at most, in perchlorates, where our DFT code's match a calculation with all the electrons."}, "notes": ["A Bader charge is not an oxidation state: in a salt it's usually smaller, and in an alloy it also counts how the atoms share the space.", "Our own script averages the atoms' charges, and gives any maximum of the density on a bond between two like atoms of a non-metal or metalloid to those atoms.", "Electrons between the atoms, as in an electride, count as an atom's unless the density has a maximum there.", "The values leave out spin–orbit coupling."], "values": {"mean_charges_e": {"Ca": 1.34, "La": 1.4, "Pt": -1.83, "Ga": -0.91}, "mean_basin_volumes_Å3": {"Ca": 15.2, "La": 24.6, "Pt": 33.4, "Ga": 29.2}}, "structure": {"cell": {"a": 4.207, "b": 4.191, "c": 11.613}, "sites": [["Ca", "2a", 0, 0, 0], ["La", "2b", 0.5, 0, 0.2849], ["Pt", "2a", 0, 0, 0.7149], ["Ga", "2b", 0.5, 0, 0.5742]], "relaxed_in": "r²SCAN", "starting_structure": "a calculated one from the Alexandria database"}, "ground_state": {"method": "r²SCAN", "program": "our DFT code", "energy_above_hull_meV_per_atom": 70, "magnetic_order": "none"}, "run_times": {"this_property": ["Our DFT code, r²SCAN single point with Bader charges (4 atoms, 2,112 k-points): 54 s on 4 vCPUs (AMD EPYC)."]}}